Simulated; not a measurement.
{"material": "Al(111) on BeO(10−10) (wurtzite structure)", "family": "metal films on oxides and halides", "design": {"metal": "Al(111)", "substrate": "BeO(10-10)"}, "interface": "Al(111) on BeO(10−10) (wurtzite structure)", "metal_structure": "fcc", "model": "A clean film on a clean face, at 0 K. It is strained to a common cell with at least six of its atoms to a layer, and never to a smaller one or a multiple of that, even where the two lattices match, so it usually meets the face at many different sites. The work of adhesion is the work to part them, or twice the metal's surface energy if that is less. The contact angle follows from it by the Young–Dupré equation.", "method": "r²SCAN+rVV10 with PAW at 450 eV, in the DFT code. The learned potential PET-MAD searched for the face's reconstruction and the film's placing, and DFT relaxed the lowest that it found, with the ceramic's lower half held and the film's outer layers rigid. There is no dipole correction. Each material's crystal and surface energy, and an insulator's band edges, were calculated once beforehand, and aren't among this design's timed runs.", "check_against_measurements": {"summary": "The work of adhesion was compared with published wetting, mostly read at second hand (Harding 1970, Ogino 1973, Li 1992, Gladkikh 2015, and others). Nearly all is of liquid drops, whose works were divided by 0.78, the median ratio of the liquids' measured tensions to the calculated surface energies. On 46 pairs, changes were 0.73 J/m² off, against 0.84 for predicting none, but changes of substrate alone were no better than predicting none, and Fe, Co and Ni on silica came out about 1 J/m² too low. So the least change is supported only for a change of metal. A single contact angle, fitted to all pairs, does better, at 0.60. Pairs that reacted in the laboratory were left out, though some are allowed here, such as Ti on MgO. The angle was not scored, and the height and the barrier are unchecked. Three pairs that were found later, on Y₂O₃ and BaTiO₃, were missed by 0.4 to 0.6 J/m², and leave those figures nearly as they are. Only 16 of the listed crystals were compared, so the rest are unchecked, as are films of Sb, Bi and compounds.", "properties": {"work of adhesion": {"bar": "missed, with an error in a change of 0.73 J/m² where at most 0.45 was allowed, and 73% of signs right where 80% were needed", "least_change_taken_as_resolved": "0.8 J/m²"}}, "failed": {"a work of adhesion's change between two substrates": "an error in a change of 0.68 J/m², against a bar of 0.45 and 0.60 for predicting no change"}}, "work_of_adhesion_J_per_m2": 0.41, "work_to_part_J_per_m2": 0.41, "work_to_part_before_sides_relax_J_per_m2": 0.9, "work_to_part_by_PET_MAD_J_per_m2": 0.31, "contact_angle_degrees": 127, "metal_surface_energy_J_per_m2": 1.03, "ceramic_surface_energy_mean_of_both_faces_J_per_m2": 1.71, "first_layer_above_highest_ceramic_atom_angstrom": 2.47, "first_layer_to_nearest_ceramic_atom": {"Al–Be": {"least_angstrom": 2.76, "mean_angstrom": 3.01}, "Al–O": {"least_angstrom": 2.01, "mean_angstrom": 2.95}}, "area_angstrom2": 82.0, "film_principal_strains": [0.0499, -0.0551], "angle_as_laid_between_film_shortest_in_plane_bond_and_face_shortest_repeat_degrees": 30.6, "k_mesh": [5, 2, 1], "electron_barrier_with_HSE06_edges_eV": 4.51, "ceramic_HSE06_gap_on_its_mesh_eV": 9.63, "barrier_range_over_the_middle_atoms_eV": 0.55, "barrier_definition": "The bulk's HSE06 conduction edge, lined up on the electrostatic potential at the slab's middle atoms, less the slab's r²SCAN+rVV10 Fermi level. The range is the span of those atoms' line-ups. That span is between single sites of a thin, relaxed slab, and isn't the mean's error. In 101 test designs the innermost atoms alone moved the mean by at most about 0.25 eV.", "bulk_HSE06_and_r2SCAN_edges_seconds_on_16_CPUs": 11, "structure_relaxed_by_PET_MAD": {"cell_angstrom": [[2.687, 4.362, 0.0], [-13.433, 8.725, 0.0], [0.0, 0.0, 28.416]], "elements": ["Be", "Be", "Be", "Be", "Be", "Be", "Be", "O", "O", "O", "O", "O", "O", "O", "Be", "Be", "Be", "Be", "Be", "Be", "Be", "O", "O", "O", "O", "O", "O", "O", "Be", "Be", "Be", "Be", "Be", "Be", "Be", "O", "O", "O", "O", "O", "O", "O", "Be", "Be", "Be", "Be", "Be", "Be", "Be", "O", "O", "O", "O", "O", "O", "O", "Be", "Be", "Be", "Be", "Be", "Be", "Be", "O", "O", "O", "O", "O", "O", "O", "Be", "Be", "Be", "Be", "Be", "Be", "Be", "O", "O", "O", "O", "O", "O", "O", "Be", "Be", "Be", "Be", "Be", "Be", "Be", "O", "O", "O", "O", "O", "O", "O", "Be", "Be", "Be", "Be", "Be", "Be", "Be", "O", "O", "O", "O", "O", "O", "O", "Al", "Al", "Al", "Al", "Al", "Al", "Al", "Al", "Al", "Al", "Al", "Al", "Al", "Al", "Al", "Al", "Al", "Al", "Al", "Al", "Al", "Al", "Al", "Al", "Al", "Al", "Al", "Al", "Al", "Al", "Al", "Al", "Al", "Al", "Al", "Al", "Al", "Al", "Al", "Al", "Al", "Al", "Al", "Al", "Al", "Al", "Al", "Al"], "positions_angstrom": [[-8.06, 7.883, 5.75], [-5.374, 7.883, 5.75], [-2.687, 3.52, 5.75], [-5.374, 3.52, 5.75], [-0.0, 3.52, 5.75], [-10.747, 7.883, 5.75], [-10.747, 12.245, 5.75], [-8.061, 10.778, 5.5], [-8.061, 6.415, 5.5], [-2.688, 6.415, 5.5], [-5.374, 6.415, 5.5], [-2.688, 2.053, 5.5], [-10.748, 10.778, 5.5], [-0.001, 2.053, 5.5], [-9.404, 10.22, 6.079], [-6.717, 10.22, 6.079], [-4.031, 5.857, 6.079], [-6.717, 5.857, 6.079], [-1.344, 5.857, 6.079], [-12.091, 10.22, 6.079], [-1.344, 1.495, 6.079], [-12.091, 8.573, 6.15], [-9.404, 8.573, 6.15], [-4.031, 8.573, 6.15], [-6.718, 8.573, 6.15], [-4.031, 4.211, 6.15], [1.342, 4.211, 6.15], [-1.344, 4.211, 6.15], [-9.404, 8.771, 7.84], [-6.717, 8.771, 7.84], [-4.03, 4.408, 7.84], [-6.717, 4.408, 7.84], [-1.344, 4.408, 7.84], [-12.09, 8.771, 7.84], [1.343, 4.408, 7.84], [-9.404, 10.378, 7.819], [-6.717, 10.378, 7.819], [-4.03, 6.016, 7.819], [-6.717, 6.016, 7.819], [-1.344, 6.016, 7.819], [-12.09, 10.378, 7.819], [-1.344, 1.653, 7.819], [-8.06, 10.911, 8.544], [-8.06, 6.549, 8.544], [-2.687, 6.549, 8.544], [-5.373, 6.549, 8.544], [-2.687, 2.186, 8.544], [-10.747, 10.911, 8.544], [-0.0, 2.186, 8.544], [-10.747, 8.196, 8.544], [-8.06, 8.196, 8.544], [-5.373, 3.834, 8.544], [-5.373, 8.196, 8.544], [-2.687, 3.834, 8.544], [-10.747, 12.559, 8.544], [-0.0, 3.834, 8.544], [-8.062, 8.735, 10.106], [-5.378, 8.73, 10.115], [-2.688, 4.361, 10.124], [-5.373, 4.368, 10.11], [-0.001, 4.365, 10.124], [-10.745, 8.73, 10.116], [0.0, 0.008, 10.11], [-8.058, 10.37, 10.143], [-8.062, 6.0, 10.155], [-2.686, 6.0, 10.156], [-5.378, 6.007, 10.147], [-0.003, 6.003, 10.163], [-10.746, 10.362, 10.157], [0.006, 1.644, 10.152], [-9.399, 10.927, 10.818], [-9.408, 6.572, 10.822], [-4.031, 6.564, 10.812], [-6.72, 6.578, 10.813], [-1.347, 6.58, 10.831], [1.345, 2.219, 10.825], [-1.339, 2.208, 10.826], [-12.098, 8.184, 10.855], [-9.386, 8.189, 10.863], [-4.023, 8.183, 10.855], [-6.733, 8.192, 10.861], [-4.049, 3.834, 10.881], [1.363, 3.833, 10.88], [-1.344, 3.814, 10.853], [-9.414, 8.046, 12.524], [-6.71, 8.046, 12.523], [-4.02, 3.68, 12.567], [-4.068, 8.035, 12.494], [-1.342, 3.679, 12.541], [-12.05, 8.035, 12.496], [1.326, 3.681, 12.558], [-9.388, 10.764, 12.535], [-9.411, 6.407, 12.542], [-4.041, 6.394, 12.535], [-6.722, 6.412, 12.531], [-1.356, 6.42, 12.56], [-12.092, 10.771, 12.55], [-1.329, 2.024, 12.553], [-8.058, 10.183, 13.167], [-8.064, 5.738, 12.97], [-2.687, 5.726, 12.992], [-5.383, 5.799, 13.069], [-0.006, 5.74, 12.988], [-10.741, 10.109, 12.983], [0.006, 1.414, 13.077], [-10.738, 8.617, 13.1], [-8.059, 8.597, 13.305], [-5.434, 4.247, 13.292], [-5.381, 8.608, 13.1], [-2.688, 4.239, 13.147], [-10.69, 12.943, 13.304], [-0.001, 4.25, 13.143], [-0.899, 9.956, 16.06], [-1.172, 6.926, 16.086], [-3.23, 11.3, 15.97], [-3.13, 8.528, 15.222], [-5.381, 12.805, 15.248], [-5.577, 9.758, 16.003], [-7.672, 14.092, 15.994], [-7.958, 11.249, 15.916], [-9.932, 15.528, 16.015], [-10.34, 12.687, 15.232], [-12.156, 17.076, 16.076], [-12.389, 14.168, 16.098], [-2.764, 6.867, 18.345], [-0.309, 8.304, 18.341], [-5.008, 8.275, 18.276], [-2.566, 9.736, 18.276], [-7.277, 9.699, 18.242], [-4.802, 11.184, 18.279], [-9.49, 11.176, 18.251], [-7.031, 12.606, 18.262], [-11.698, 12.629, 18.309], [-9.263, 14.066, 18.293], [-13.957, 14.094, 18.359], [-11.488, 15.547, 18.334], [-1.929, 8.227, 20.613], [-2.153, 5.318, 20.613], [-4.168, 9.681, 20.613], [-4.392, 6.772, 20.613], [-6.407, 11.135, 20.613], [-6.631, 8.227, 20.613], [-8.646, 12.589, 20.613], [-8.87, 9.681, 20.613], [-10.884, 14.043, 20.613], [-11.108, 11.135, 20.613], [-13.123, 15.497, 20.613], [-13.347, 12.589, 20.613], [-1.033, 9.681, 22.916], [-1.257, 6.772, 22.916], [-3.272, 11.135, 22.916], [-3.496, 8.227, 22.916], [-5.511, 12.589, 22.916], [-5.735, 9.681, 22.916], [-7.75, 14.043, 22.916], [-7.974, 11.135, 22.916], [-9.989, 15.497, 22.916], [-10.213, 12.589, 22.916], [-12.228, 16.952, 22.916], [-12.452, 14.043, 22.916]]}, "structure_relaxed_by_DFT": {"cell_angstrom": [[2.687, 4.362, 0.0], [-13.433, 8.725, 0.0], [0.0, 0.0, 28.416]], "elements": ["Be", "Be", "Be", "Be", "Be", "Be", "Be", "O", "O", "O", "O", "O", "O", "O", "Be", "Be", "Be", "Be", "Be", "Be", "Be", "O", "O", "O", "O", "O", "O", "O", "Be", "Be", "Be", "Be", "Be", "Be", "Be", "O", "O", "O", "O", "O", "O", "O", "Be", "Be", "Be", "Be", "Be", "Be", "Be", "O", "O", "O", "O", "O", "O", "O", "Be", "Be", "Be", "Be", "Be", "Be", "Be", "O", "O", "O", "O", "O", "O", "O", "Be", "Be", "Be", "Be", "Be", "Be", "Be", "O", "O", "O", "O", "O", "O", "O", "Be", "Be", "Be", "Be", "Be", "Be", "Be", "O", "O", "O", "O", "O", "O", "O", "Be", "Be", "Be", "Be", "Be", "Be", "Be", "O", "O", "O", "O", "O", "O", "O", "Al", "Al", "Al", "Al", "Al", "Al", "Al", "Al", "Al", "Al", "Al", "Al", "Al", "Al", "Al", "Al", "Al", "Al", "Al", "Al", "Al", "Al", "Al", "Al", "Al", "Al", "Al", "Al", "Al", "Al", "Al", "Al", "Al", "Al", "Al", "Al", "Al", "Al", "Al", "Al", "Al", "Al", "Al", "Al", "Al", "Al", "Al", "Al"], "positions_angstrom": [[-8.06, 7.883, 5.75], [-5.374, 7.883, 5.75], [-2.687, 3.52, 5.75], [-5.374, 3.52, 5.75], [-0.0, 3.52, 5.75], [-10.747, 7.883, 5.75], [-10.747, 12.245, 5.75], [-8.061, 10.778, 5.5], [-8.061, 6.415, 5.5], [-2.688, 6.415, 5.5], [-5.374, 6.415, 5.5], [-2.688, 2.053, 5.5], [-10.748, 10.778, 5.5], [-0.001, 2.053, 5.5], [-9.404, 10.22, 6.079], [-6.717, 10.22, 6.079], [-4.031, 5.857, 6.079], [-6.717, 5.857, 6.079], [-1.344, 5.857, 6.079], [-12.091, 10.22, 6.079], [-1.344, 1.495, 6.079], [-12.091, 8.573, 6.15], [-9.404, 8.573, 6.15], [-4.031, 8.573, 6.15], [-6.718, 8.573, 6.15], [-4.031, 4.211, 6.15], [1.342, 4.211, 6.15], [-1.344, 4.211, 6.15], [-9.404, 8.771, 7.84], [-6.717, 8.771, 7.84], [-4.03, 4.408, 7.84], [-6.717, 4.408, 7.84], [-1.344, 4.408, 7.84], [-12.09, 8.771, 7.84], [1.343, 4.408, 7.84], [-9.404, 10.378, 7.819], [-6.717, 10.378, 7.819], [-4.03, 6.016, 7.819], [-6.717, 6.016, 7.819], [-1.344, 6.016, 7.819], [-12.09, 10.378, 7.819], [-1.344, 1.653, 7.819], [-8.06, 10.911, 8.544], [-8.06, 6.549, 8.544], [-2.687, 6.549, 8.544], [-5.373, 6.549, 8.544], [-2.687, 2.186, 8.544], [-10.747, 10.911, 8.544], [-0.0, 2.186, 8.544], [-10.747, 8.196, 8.544], [-8.06, 8.196, 8.544], [-5.373, 3.834, 8.544], [-5.373, 8.196, 8.544], [-2.687, 3.834, 8.544], [-10.747, 12.559, 8.544], [-0.0, 3.834, 8.544], [-8.061, 8.736, 10.121], [-5.378, 8.73, 10.136], [-2.689, 4.362, 10.145], [-5.375, 4.37, 10.127], [0.001, 4.368, 10.147], [-10.745, 8.733, 10.137], [0.0, 0.012, 10.128], [-8.06, 10.376, 10.126], [-8.063, 6.005, 10.135], [-2.688, 6.005, 10.14], [-5.379, 6.012, 10.128], [-0.004, 6.01, 10.147], [-10.748, 10.37, 10.138], [0.005, 1.65, 10.134], [-9.401, 10.921, 10.835], [-9.408, 6.563, 10.838], [-4.035, 6.553, 10.836], [-6.72, 6.565, 10.835], [-1.349, 6.573, 10.85], [1.342, 2.21, 10.848], [-1.337, 2.197, 10.851], [-12.098, 8.19, 10.843], [-9.387, 8.194, 10.849], [-4.023, 8.187, 10.844], [-6.735, 8.196, 10.847], [-4.052, 3.838, 10.867], [1.363, 3.838, 10.866], [-1.344, 3.816, 10.84], [-9.41, 8.046, 12.533], [-6.717, 8.046, 12.531], [-4.037, 3.688, 12.583], [-4.06, 8.043, 12.507], [-1.34, 3.682, 12.55], [-12.059, 8.045, 12.506], [1.341, 3.688, 12.574], [-9.389, 10.76, 12.504], [-9.415, 6.399, 12.507], [-4.047, 6.39, 12.511], [-6.723, 6.406, 12.503], [-1.356, 6.416, 12.536], [-12.093, 10.767, 12.523], [-1.325, 2.022, 12.535], [-8.062, 10.176, 13.155], [-8.068, 5.753, 13.008], [-2.694, 5.74, 13.02], [-5.39, 5.818, 13.139], [-0.002, 5.758, 13.035], [-10.742, 10.124, 13.018], [0.012, 1.432, 13.149], [-10.737, 8.621, 13.074], [-8.062, 8.59, 13.286], [-5.436, 4.243, 13.282], [-5.384, 8.612, 13.071], [-2.691, 4.242, 13.117], [-10.692, 12.94, 13.285], [0.001, 4.256, 13.116], [-0.86, 9.922, 15.947], [-1.135, 6.937, 15.975], [-3.134, 11.333, 15.834], [-3.17, 8.496, 15.277], [-5.38, 12.758, 15.29], [-5.537, 9.82, 15.902], [-7.649, 14.124, 15.911], [-7.924, 11.257, 15.817], [-9.926, 15.53, 15.869], [-10.296, 12.674, 15.284], [-12.117, 17.087, 16.009], [-12.368, 14.202, 15.988], [-2.78, 6.886, 18.226], [-0.304, 8.318, 18.266], [-5.0, 8.3, 18.207], [-2.58, 9.718, 18.117], [-7.287, 9.698, 18.106], [-4.789, 11.228, 18.165], [-9.504, 11.203, 18.162], [-7.027, 12.624, 18.194], [-11.714, 12.63, 18.196], [-9.294, 14.042, 18.15], [-13.966, 14.099, 18.271], [-11.494, 15.559, 18.242], [-1.927, 8.247, 20.491], [-2.151, 5.338, 20.491], [-4.166, 9.701, 20.491], [-4.39, 6.793, 20.491], [-6.405, 11.155, 20.491], [-6.629, 8.247, 20.491], [-8.644, 12.609, 20.491], [-8.868, 9.701, 20.491], [-10.883, 14.063, 20.491], [-11.107, 11.155, 20.491], [-13.122, 15.517, 20.491], [-13.346, 12.609, 20.491], [-1.032, 9.701, 22.794], [-1.256, 6.793, 22.794], [-3.271, 11.155, 22.794], [-3.494, 8.247, 22.794], [-5.51, 12.609, 22.794], [-5.733, 9.701, 22.794], [-7.748, 14.063, 22.794], [-7.972, 11.155, 22.794], [-9.987, 15.517, 22.794], [-10.211, 12.609, 22.794], [-12.226, 16.972, 22.794], [-12.45, 14.063, 22.794]]}, "run_times": ["search of a film's placings with PET-MAD (160 atoms): 78 s on 16 vCPUs (Intel Xeon).", "r²SCAN+rVV10 relaxation of a slab, 5 runs (48 to 160 atoms): 59 to 327 s each on 16 vCPUs (AMD EPYC, Intel Xeon).", "r²SCAN+rVV10 levels of a slab (160 atoms): 93 s on 16 vCPUs (AMD EPYC)."]}